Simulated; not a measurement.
{"formula": "HfNi2Pd", "space_group": "P4/mmm", "property": "relaxed structure and formation energy", "method": {"name": "r²SCAN", "program": "dft", "known_error": "On alloys and other crystals with few anions or none in our tests, it missed measured formation enthalpies by 0.05 eV per atom and volumes by 1.5% on average. Its competing phases and elements may have used any of our builds. Put on one zero, their energies agreed within 0.13 meV per atom in nine of ten, but about one magnetic run in fifty ended in another state."}, "notes": ["A learned potential took the relaxation's first steps, and DFT finished it. No distortion of lower symmetry was looked for, except any that an order of spins or orbitals brings, so the crystal may be unstable against one.", "The hull is built from a list of measured and predicted phases of these elements, in the same method. Most of those were relaxed by a learned potential and then loosely by DFT, which in a few left the potential's cell as it was.", "In our tests the cohesive energies of 22 transition metals missed by 0.4 eV per atom on average, and a compound carries its elements' errors in proportion.", "The states at the Fermi level are averaged over about 0.1 eV.", "The formation energy is relative to hcp Hf, ferromagnetic fcc Ni and fcc Pd (ferromagnetic in r²SCAN, unlike the real metal; the moments lower that metal by about 10 meV per Pd atom).", "Our list of phases has no other structure of this formula, so none was compared."], "values": {"formation_energy_eV_per_atom": -0.562, "energy_above_hull_meV_per_atom": 65, "cohesive_energy_eV_per_atom": 5.5, "band_gap_eV": 0.0, "states_at_fermi_level_per_eV_per_atom": 0.22, "unenhanced_sommerfeld_coefficient_mJ_per_K2_per_mol_of_atoms": 0.52, "density_g_per_cm3": 12.18, "volume_Å3_per_atom": 13.72, "magnetic_order": "none", "formation_energy_with_spin_orbit_eV_per_atom": -0.567, "band_gap_with_spin_orbit_eV": 0.0, "states_at_fermi_level_with_spin_orbit_per_eV_per_atom": null, "dimensions_of_bonding": 3, "is_polar": false, "nearest_neighbours_Å": {"Hf–Ni": 2.67, "Ni–Pd": 2.67}, "neighbours": {"Hf": "8 Ni at 2.67 Å and 4 Pd at 2.72 Å [cuboctahedron]", "Ni": "4 Hf at 2.67 Å, 4 Pd at 2.67 Å and 4 Ni at 2.72 Å [cuboctahedron]", "Pd": "8 Ni at 2.67 Å and 4 Hf at 2.72 Å [cuboctahedron]"}, "shortest_distances_of_other_pairs_Å": {"Hf–Hf": 3.72, "Pd–Pd": 3.72}, "lowest_mixture_of_other_formulas": [{"formula": "HfNi3", "space_group": "P6_3/mmc", "share_of_atoms": 0.667, "formation_energy_eV_per_atom": -0.501}, {"formula": "HfPd3", "space_group": "P6_3/mmc", "share_of_atoms": 0.333, "formation_energy_eV_per_atom": -0.881, "structure_is_from": "the Materials Project"}], "energy_above_that_mixture_meV_per_atom": 65}, "structure": {"cell": {"a": 3.842, "c": 3.716}, "sites": [["Hf", "1a", 0, 0, 0], ["Ni", "2e", 0, 0.5, 0.5], ["Pd", "1c", 0.5, 0.5, 0]], "relaxed_in": "r²SCAN", "before_relaxation": {"source": "a calculated one from the Alexandria database", "space_group": "P4/mmm", "cell": {"a": 3.88, "c": 3.743}, "sites": [["Hf", "1a", 0, 0, 0], ["Ni", "2e", 0, 0.5, 0.5], ["Pd", "1c", 0.5, 0.5, 0]]}}, "notes_on_the_results": {"notes": ["The values with spin–orbit coupling rest on a further run, with no atom moved. All the others leave it out. The states vary steeply with energy near the Fermi level, so their average can be far from the density at that level itself.", "No lower state came from starting with parallel spins."]}, "run_times": {"relaxation_and_ground_state": ["The learned potential PET-OMat, first guess at the structure, which DFT may not use (4 atoms): 7 s on 4 vCPUs (AMD EPYC).", "r²SCAN single point, 4 runs (4 atoms): from 6 s (588 k-points, light settings) to 11 s (588 k-points, spin-polarised, light settings) on 4 vCPUs (AMD EPYC), summing to 32 s.", "r²SCAN relaxation (4 atoms, 686 k-points, 5 steps): 9 s on 4 vCPUs (AMD EPYC).", "r²SCAN relaxation (4 atoms, 3,744 k-points, 5 steps): 12 s on 16 vCPUs (AMD EPYC).", "r²SCAN single point with band energies (4 atoms, 784 k-points, bands at 322 k-points): 11 s on 4 vCPUs (AMD EPYC).", "r²SCAN single point with density of states (4 atoms, 2,662 k-points): 19 s on 4 vCPUs (AMD EPYC).", "r²SCAN+SOC single point with density of states (4 atoms, 2,662 k-points): 19 s on 16 vCPUs (AMD EPYC).", "Together these used 13 vCPU-minutes."]}}